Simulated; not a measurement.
{"molecule": "Mg(SiMe3)2", "what": "The cross section and rate for the ionisation of bis(trimethylsilyl)magnesium by electrons, with its polarisability, in the gas", "formula": "C6H18MgSi2", "ligands": {"SiMe3": "trimethylsilyl"}, "about": "Each species is calculated as one molecule in vacuum, in its lowest form found. Molecules are chosen to fill series, and some have never been made.", "series": ["The ions of M(SiMe3)2, in the gas", "The ions of Mg(SiMe3)X, in the gas", "The ions of MgX2, in the gas", "The ions of MgCp₂₋ₙ(SiMe3)ₙ, in the gas", "The ions of Mg(SiMe3)₂₋ₙClₙ, in the gas"], "method": {"structure": "The lowest form found of the neutral, a singlet, from starts that the learned potential OrbMol-v2 proposed. It was relaxed in ωB97X-D3(BJ), in PySCF.", "cross_section": "The binary-encounter-Bethe (BEB) model of Kim and Rudd (Phys. Rev. A 50, 3954), a formula with no fitted constant, on the binding and kinetic energies of Hartree–Fock orbitals from PySCF 2.15.1. Those are in def2-TZVP. The level with the largest share (96%) of the orbital that ωB97X-D3(BJ)'s ion lacks is moved to ωB97M-V's vertical ionisation energy, as is any that lies above that, and the others keep Hartree–Fock's energies, which are often too deep. The rates depend strongly on those levels, so they're rougher than the peak. It's the total over all the ions that a collision gives, but leaves out excitation followed by autoionisation. Orbitals of like energies are listed together. Atoms beyond Ne have that basis uncontracted, and SBKJC core potentials, after Huo and Kim (Chem. Phys. Lett. 319, 576). Ionisation from those cores is left out.", "on_G₀W₀'s_levels": "The same sum, on ωB97X-D3(BJ)'s orbitals in that basis, with their binding energies from PySCF's G₀W₀ (density-fitted, by analytic continuation), and with no level moved. Each estimates a band of the photoelectron spectrum, without spin–orbit coupling, though beyond about 20 eV a real band often breaks up into satellites. Levels that DFT puts deeper than 40 eV only keep DFT's energies, and are marked so. A level's make-up is Löwdin's, in the free atoms' orbitals.", "dipole_and_polarisability": "ωB97M-V without its VV10 term, in PySCF, with all electrons in x2c-TZVPPall and diffuse functions. The polarisability is the electronic part alone, from the dipole in small static fields."}, "checks_against_measurements": ["On 13 measured peak cross sections of main-group molecules (etchants, CO2 and halides of Si, Ga, Ge and Sn), BEB on Hartree–Fock's levels is off by a mean of 1.54 Å² (20.6%), and it misses the limits that were set beforehand (20% in values, 50% in their differences, and 85% of those with the right sign). Its mean signed error is -9.8%, and its largest is 3.71 Å². Its differences between related molecules are 38% off, and 10 of the 11 that are clearly not zero have the right sign. On those 13, BEB on G₀W₀'s levels is off by 22.7%, and misses the limits too. On 7 more (alcohols, oxides of nitrogen and C2H2), which are too few to judge, the two are off by 12.5% and 20.6%, or 16.1% and 19.5% with a rough value for SiMe4.", "The rates, and the cross sections away from the peak, aren't checked.", "On 240 measured photoelectron bands up to 20 eV, of 50 small closed-shell molecules with no metal (matched in order), G₀W₀ is off by a mean of 0.24 eV (1.6%) and at most 1.0 eV, which passes the limit of 3% that was set beforehand. On 58 measured first bands of closed shells, many with heavy atoms, G₀W₀ is off by a mean of 0.15 eV (1.3%) and at most 0.5 eV, which passes the limit of 3% that was set beforehand. Radicals' aren't checked.", "On 16 measured polarisabilities (of hydrides, halides, three metallocenes and OsO4), ωB97M-V is off by a mean of 0.31 Å³ (3.6%), which passes the limit of 6% that was set beforehand, as do its trends. It had no case like this one, so this counts as unchecked."], "vertical_ionisation_energy_eV": {"ωB97M-V": 7.18, "PBE0-D3(BJ)": 6.95, "r²SCAN-D4": 6.84, "B2GP-PLYP-D3(BJ)": 7.09}, "Hartree–Fock_orbitals_[binding_eV,kinetic_eV,electrons]": [[7.6, 16.3, 2, "moved to the ionisation energy"], [9.5, 12.9, 2], [11.3, 28.1, 8], [14.2, 25.9, 12], [15.0, 23.6, 10], [15.2, 22.2, 2], [16.5, 18.3, 4], [24.7, 32.9, 8], [25.9, 28.4, 4], [304.5, 435.9, 12]], "BEB_cross_section_Å²": {"8 eV": 0.359, "10 eV": 1.34, "12 eV": 2.83, "15 eV": 5.78, "20 eV": 12.7, "30 eV": 21.5, "50 eV": 27.7, "70 eV": 28.4, "100 eV": 26.7, "200 eV": 20.3, "500 eV": 11.5, "1000 eV": 6.86}, "its_peak": {"eV": 64, "Å²": 28.4}, "BEB_rate_coefficient_for_Maxwellian_electrons_m³_per_s": {"kT = 2 eV": {"value": 1.7e-15, "with_the_methods'_highest_and_lowest_ionisation_energies": [1.7e-15, 2e-15]}, "kT = 3 eV": {"value": 9.7e-15, "with_the_methods'_highest_and_lowest_ionisation_energies": [9.7e-15, 1.1e-14]}, "kT = 5 eV": {"value": 5e-14, "with_the_methods'_highest_and_lowest_ionisation_energies": [5e-14, 5.3e-14]}, "kT = 10 eV": {"value": 2.3e-13, "with_the_methods'_highest_and_lowest_ionisation_energies": [2.3e-13, 2.3e-13]}}, "on_G₀W₀'s_levels": {"G₀W₀_levels_[binding_eV,kinetic_eV,electrons,make-up]": [[7.5, 17.2, 2, "63% Si 3p"], [9.1, 13.6, 2, "40% Si 3p, 35% Mg 3s"], [10.5, 28.6, 8, "68% C 2p"], [13.4, 26.5, 12, "59% C 2p, 39% H 1s"], [14.1, 23.6, 12, "58% C 2p, 34% H 1s"], [15.1, 18.4, 4, "54% C 2p, 30% Si 3s"], [21.7, 33.8, 8, "52% C 2s, 38% H 1s"], [22.5, 28.5, 4, "49% C 2s, 34% H 1s"], [278.6, 435.5, 12, "99% C 1s", "DFT's"]], "BEB_cross_section_Å²": {"8 eV": 0.21, "10 eV": 1.2, "12 eV": 3.13, "15 eV": 7.01, "20 eV": 14.8, "30 eV": 24.6, "50 eV": 30.9, "70 eV": 31.3, "100 eV": 29.4, "200 eV": 22.1, "500 eV": 12.4, "1000 eV": 7.42}, "its_peak": {"eV": 62, "Å²": 31.5}, "BEB_rate_coefficient_for_Maxwellian_electrons_m³_per_s": {"kT = 2 eV": 1.7e-15, "kT = 3 eV": 1.1e-14, "kT = 5 eV": 5.7e-14, "kT = 10 eV": 2.6e-13}, "agreement": "Its first level, at 7.45 eV, is 4% above ωB97M-V's vertical ionisation energy. Its peak is 11% above that on Hartree–Fock's levels, and its rate at kT = 3 eV is 10% above theirs."}, "in_ωB97M-V": {"dipole_moment_D": 0.0, "mean_polarisability_Å³": 27.1}, "atoms_in_ωB97X-D3(BJ)_Å": "Mg 0.000 0.000 0.000; C -0.169 -2.745 -2.542; Si 0.681 -2.325 -0.903; C 2.542 -2.465 -1.223; C 0.243 -3.727 0.293; H -1.267 -2.758 -2.440; H 0.145 -3.742 -2.896; H 0.083 -2.017 -3.330; H 3.127 -2.304 -0.302; H 2.793 -3.469 -1.607; H 2.884 -1.728 -1.968; H 0.548 -4.701 -0.127; H -0.841 -3.771 0.488; H 0.752 -3.607 1.263; C -2.402 2.320 1.695; Si -0.683 2.325 0.902; C 0.508 2.971 2.225; C -0.730 3.646 -0.455; H -2.658 3.327 2.067; H -2.455 1.626 2.549; H -3.182 2.022 0.975; H 0.184 3.963 2.585; H 1.533 3.075 1.835; H 0.551 2.297 3.097; H 0.254 3.773 -0.934; H -1.455 3.391 -1.245; H -1.025 4.622 -0.033", "run_times": ["ωB97X-D3(BJ) relaxations of a neutral species, with its vibrations, and its single points in four functionals and with spin–orbit coupling, and its ions at that structure, its Hartree–Fock orbitals and its dipole in small fields, in PySCF (27 atoms): 1,564 s on 8 vCPUs (AMD EPYC).", "ωB97X-D3(BJ) single points of a neutral and its cation, with the neutral's Hartree–Fock orbitals and G0W0 levels, in PySCF (27 atoms): 434 s on 8 vCPUs (Intel Xeon)."]}